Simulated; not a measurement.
{"formula": "Ca2TiNi3As4", "space_group": "P-4m2", "property": "relaxed structure and formation energy", "method": {"name": "r²SCAN", "program": "dft", "known_error": "On compounds other than oxides and halides in our tests, it missed measured formation enthalpies by 0.06 eV per atom and volumes by 1.6% on average. Its competing phases and elements may have used any of our builds. Put on one zero, their energies agreed within 0.13 meV per atom in nine of ten, but about one magnetic run in fifty ended in another state."}, "notes": ["A learned potential took the relaxation's first steps, and DFT finished it. No distortion of lower symmetry was looked for, except any that an order of spins or orbitals brings, so the crystal may be unstable against one.", "The hull is built from a list of measured and predicted phases of these elements, in the same method. Most of those were relaxed by a learned potential and then loosely by DFT, which in a few left the potential's cell as it was.", "In our tests the cohesive energies of 22 transition metals missed by 0.4 eV per atom on average, and a compound carries its elements' errors in proportion.", "The states at the Fermi level are averaged over about 0.1 eV.", "A label such as Ni1 counts that element's sites, in the structure's order.", "Our list of phases has no other structure of this formula, so none was compared."], "caution": "Some of these results are doubtful; see the notes after them.", "values": {"formation_energy_eV_per_atom": -0.809, "energy_above_hull_meV_per_atom": 62, "cohesive_energy_eV_per_atom": 4.24, "band_gap_eV": 0.0, "states_at_fermi_level_per_eV_per_atom": 0.39, "unenhanced_sommerfeld_coefficient_mJ_per_K2_per_mol_of_atoms": 0.92, "density_g_per_cm3": 5.87, "volume_Å3_per_atom": 17.07, "magnetic_order": "ferromagnetic", "kind_of_order_is_decided_in_this_method": false, "net_moment_μB_per_formula_unit": 0.33, "dimensions_of_bonding": 3, "is_polar": false, "nearest_neighbours_Å": {"Ni–As": 2.37, "Ti–As": 2.52, "Ca–As": 3.1}, "neighbours": {"Ca": "8 As (4 at 3.10 and 4 at 3.18 Å) and 4 Ni at 3.14 Å", "Ti": "4 As at 2.52 Å and 4 Ni at 2.92 Å [TiAs₄ tetrahedron]", "Ni1": "4 As at 2.52 Å and 4 Ti at 2.92 Å [NiAs₄ tetrahedron]", "Ni2": "5 As (4 at 2.37 and 1 at 2.41 Å) [distorted NiAs₅ square pyramid]", "As1 and As2": "4 Ni at 2.37 Å and 4 Ca at 3.10 Å", "As3": "3 Ni (1 at 2.41 and 2 at 2.52 Å), 2 Ti at 2.52 Å and 4 Ca at 3.18 Å"}, "shortest_distances_of_other_pairs_Å": {"Ca–Ti": 3.39, "Ni–Ni": 3.73}, "lowest_mixture_of_other_formulas": [{"formula": "Ti3Ni4As4", "space_group": "Pm", "share_of_atoms": 0.367, "formation_energy_eV_per_atom": -0.76, "structure_is_from": "OQMD"}, {"formula": "CaAs", "space_group": "P-62m", "share_of_atoms": 0.267, "formation_energy_eV_per_atom": -1.288, "structure_is_from": "the Materials Project"}, {"formula": "CaNi3As2", "space_group": "C2/m", "share_of_atoms": 0.2, "formation_energy_eV_per_atom": -0.635, "structure_is_from": "Alexandria"}, {"formula": "CaNi2As2", "space_group": "I4/mmm", "share_of_atoms": 0.167, "formation_energy_eV_per_atom": -0.726, "structure_is_from": "the Materials Project"}], "energy_above_that_mixture_meV_per_atom": 62}, "structure": {"cell": {"a": 4.129, "c": 10.014}, "sites": [["Ca", "2g", 0, 0.5, 0.2685], ["Ti", "1a", 0, 0, 0], ["Ni", "1b", 0.5, 0.5, 0], ["Ni", "2g", 0, 0.5, 0.6157], ["As", "1c", 0.5, 0.5, 0.5], ["As", "1d", 0, 0, 0.5], ["As", "2g", 0, 0.5, 0.856]], "relaxed_in": "r²SCAN", "before_relaxation": {"source": "a calculated one from the Alexandria database", "space_group": "P-4m2", "cell": {"a": 4.144, "c": 10.165}, "sites": [["Ca", "2g", 0, 0.5, 0.266], ["Ti", "1a", 0, 0, 0], ["Ni", "1b", 0.5, 0.5, 0], ["Ni", "2g", 0, 0.5, 0.6196], ["As", "1c", 0.5, 0.5, 0.5], ["As", "1d", 0, 0, 0.5], ["As", "2g", 0, 0.5, 0.8565]]}}, "notes_on_the_results": {"notes": ["Through its 8 As, Ca shares faces with 4 Ca and 5 Ni, edges with 4 Ca, 2 Ti and 2 Ni, and corners with 4 Ca, 4 Ti and 8 Ni. Through its 4 As, Ti shares edges with 4 Ca and 4 Ni, and corners with 8 Ca, 4 Ti (Ti–As–Ti 110°) and 4 Ni. Through its 4 As, Ni1 shares edges with 4 Ca and 4 Ti, and corners with 8 Ca and 8 Ni (Ni–As–Ni 110 to 125°). Through its 5 As, Ni2 shares faces with 5 Ca, edges with 4 Ni, and corners with 4 Ca, 2 Ti and 6 Ni (Ni–As–Ni 121 to 125°).", "The formation energy is relative to fcc Ca, ω-Ti (lower in r²SCAN than its usual form), ferromagnetic fcc Ni and black As (not its usual form).", "The magnetic order is undecided, since the lowest states are too close to rank with confidence. DFT often gives a metal weak moments that the real one lacks, so this one's may not be real."]}, "run_times": {"relaxation_and_ground_state": ["The learned potential PET-OMat, first guess at the structure, which DFT may not use (10 atoms): 13 s on 4 vCPUs (AMD EPYC).", "r²SCAN single point, 8 runs: from 14 s (10 atoms, 196 k-points, light settings) to 72 s (20 atoms, 100 k-points, spin-polarised, light settings) on 4 vCPUs (AMD EPYC), summing to 4.5 min.", "r²SCAN single point, 5 runs (spin-polarised): from 22 s (10 atoms, 576 k-points) to 47 s (20 atoms, 128 k-points, light settings) on 16 vCPUs (AMD EPYC), summing to 2.9 min.", "r²SCAN relaxation (10 atoms, 256 k-points, spin-polarised, 5 steps): 22 s on 16 vCPUs (AMD EPYC).", "r²SCAN single point with band energies (10 atoms, 576 k-points, bands at 144 k-points, spin-polarised): 39 s on 16 vCPUs (AMD EPYC).", "Together these used 81 vCPU-minutes."]}}